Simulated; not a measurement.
{"formula": "Ag2(PF6)F2", "space_group": "P-3m1", "property": "a calculation that gave no result", "of": {"calculation": "magnetocrystalline anisotropy", "settings": {"functional": "r2SCAN", "self-consistent": false}}, "method": {"name": "magnetocrystalline anisotropy, for the crystal as relaxed in r²SCAN", "program": "dft"}, "notes": ["The remaining notes are on the crystal's structure and ground state.", "Without a U, r²SCAN can turn an insulating oxide or halide with moments into a metal.", "r²SCAN can give a metal moments that are too large, or that the real one lacks, and can choose the wrong order."], "caution": "The crystal's structure or ground state is in some doubt; see the notes after the results.", "structure": {"cell": {"a": 6.485, "c": 4.21}, "sites": [["Ag", "2d", "1/3", "2/3", 0.2222], ["P", "1a", 0, 0, 0], ["F", "2d", "1/3", "2/3", 0.722], ["F", "6i", 0.1175, 0.8825, 0.2208]], "relaxed_in": "r²SCAN", "starting_structure": "a calculated one from the Alexandria database"}, "ground_state": {"method": "r²SCAN", "program": "dft", "energy_above_hull_meV_per_atom": 78, "magnetic_order": "antiferromagnetic", "kind_of_order_is_decided_in_this_method": false}, "notes_on_the_results": {"notes": ["The anisotropy is not settled, since the spins' response to spin–orbit coupling could not be solved.", "The remaining notes are on the crystal's structure and ground state.", "The magnetic order is undecided, since the lowest states are too close to rank with confidence.", "The ground state's Fermi level lies about 0.6 eV below a gap of about 2.5 eV, with 2 holes between them for every 22 atoms."]}, "run_times": {"this_calculation": ["r²SCAN single point with force-theorem magnetic anisotropy, stopped by an error (22 atoms, 144 k-points, spin-polarised): 78 s on 16 vCPUs (AMD EPYC)."]}}